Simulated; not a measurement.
{"formula": "MgZnSe2", "space_group": "Pna2_1", "property": "point defect", "of": {"defect": "Se on Zn's site"}, "method": {"name": "r²SCAN+rVV10 supercell at one k-point, searched from several starting structures in PBEsol, corrected for its size, and set against HSE06's band edges", "program": "VASP 6.6.1, with our DFT code for the band edges and the permittivity, and pydefect 0.10.1 for the correction"}, "notes": ["Charges from +4 to −2 were calculated, in a supercell of 48 atoms whose images lie 9.7 Å apart. There, at one mean-value k-point, away from Γ, VASP relaxed 30 defect structures with PBEsol, and then, with r²SCAN+rVV10, the best at each charge that the defect held. A relaxation stops, often at its first step in the second functional, once it is predicted to gain under 4 meV more in the first or 8 meV in the second, and that gain is counted. One that runs out of steps may have up to 50 meV left. The size correction (after Kumagai and Oba) uses a static permittivity of 7.7 to 8.1 by axis.", "The remaining notes are on the crystal's structure and ground state.", "The gap in r²SCAN+rVV10 is typically 20 to 30% too narrow, by our tests."], "caution": "Some of these results are doubtful; see the notes after them.", "values": {"host_band_gap_eV": 3.12, "stable_charges": [2, 1, 0, -2], "transition_levels": [{"charges": "+2/+1", "above_valence_band_eV": 0.34, "below_conduction_band_eV": 2.79}, {"charges": "+1/0", "above_valence_band_eV": 0.77, "below_conduction_band_eV": 2.35}, {"charges": "0/-2", "above_valence_band_eV": 1.94, "below_conduction_band_eV": 1.19}], "formation_energy_with_fermi_level_at_valence_band_top_eV": {"+2": 0.64, "+1": 0.98, "0": 1.75, "-1": 3.82, "-2": 5.63}, "formation_energy_with_fermi_level_in_mid_gap_eV": 1.75, "growth_for_these_energies": {"favours_the_defect": "most", "chemical_potentials_from_elements_at_0_K_eV": {"Se": -0.07, "Zn": -1.59}, "in_equilibrium_with": ["the phases into which the crystal would decompose, in its place", "solid MgSe from the Materials Project", "solid ZnSe from the Materials Project", "solid MgSe₂ from the Materials Project"]}, "opposite_growth": {"chemical_potentials_from_elements_at_0_K_eV": {"Se": -1.66, "Zn": 0.0}, "in_equilibrium_with": ["the phases into which the crystal would decompose, in its place", "elemental Zn", "solid ZnSe from the Materials Project"], "adds_to_formation_energy_eV": 3.18}, "unpaired_electrons": {"+2": 0, "+1": 1, "0": 0, "-2": 0}, "capture_of_a_carrier": {"charge_before": -2, "captures": "hole", "zero_phonon_line_eV": 1.8, "relaxation_energy_eV": 0.41, "mean_phonon_energy_meV": 23, "huang_rhys_factor": 17.8, "classical_barrier_to_nonradiative_capture_eV": 1.19, "emission_peak_if_radiative_eV": 1.39, "emission_width_at_300_K_eV": 0.35}}, "structure": {"cell": {"a": 7.081, "b": 8.201, "c": 6.677}, "sites": [["Mg", "4a", 0.0867, 0.1235, 0], ["Zn", "4a", 0.0802, 0.6258, 0.0021], ["Se", "4a", 0.0743, 0.6182, 0.3691], ["Se", "4a", 0.0912, 0.1324, 0.3847]], "relaxed_in": "r²SCAN+rVV10", "starting_structure": "a calculated one from the Alexandria database"}, "ground_state": {"method": "r²SCAN+rVV10", "program": "our DFT code", "energy_above_hull_meV_per_atom": 24, "magnetic_order": "none"}, "notes_on_the_results": {"notes": ["Aligned by the mean electrostatic potential, HSE06's valence-band top lies 0.33 eV below r²SCAN+rVV10's, and its conduction-band bottom 0.15 eV above r²SCAN+rVV10's, whose gap is 2.64 eV with the supercell's settings. Unless it is said below, a deep level stays put while those edges move, so its depth changes by that edge's shift.", "The level (0/−2) takes more than one electron at once (negative U), and there the charge −1 lies 0.13 eV higher.", "At a charge of +2, it has 4 Se at 2.55 to 2.61 Å, where Zn had 4 Se at 2.45 Å. At a charge of +1, with one unpaired electron and 84% of the atoms' spin on two Se, it has 4 Se at 2.54 to 2.99 Å, where Zn had 4 Se at 2.45 Å, and lies 0.6 Å off the site. At a charge of 0, it has 3 Se at 2.53 to 2.61 Å, where Zn had 4 Se at 2.45 Å (of which 1 Se is now 3.37 Å away), and lies 1.0 Å off the site. At a charge of −2, it has 2 Se at 2.48 to 2.82 Å and 2 Mg at 2.61 to 2.64 Å, where Zn had 4 Se at 2.45 Å (of which 2 Se are now 3.64 to 3.70 Å away), and lies 1.8 Å off the site, and one Se atom has moved 1.3 Å away from the defect's site.", "These energies put the crystal 24 meV per atom above its competing phases of other formulas, which is within the functional's error, so it is taken as level with them, which narrows the chemical potentials' range or fixes them.", "At a charge of −2 the defect can capture a hole from the valence-band top, which frees 1.80 eV. The atoms then move, by 5.1 amu^½ Å in mass-weighted distance, and give 0.41 eV to phonons, so the emission peaks at 1.39 eV. Of that relaxation, 0.12 eV is the correction for the cell's size, mostly for the ions' polarisation beyond it. The motion and its forces are only those within the cell. By the forces that set off that motion, the phonons' mean energy is 23 meV, and so the Huang–Rhys factor is 18. That makes the band 0.23 eV wide at half its height in the cold, and 0.35 eV at 300 K. The two states' parabolas cross 1.2 eV up, which is the classical barrier to capture without light. Any error in HSE06's gap passes into these energies. This capture is at the level (−1/−2), 1.80 eV above the valence-band top and 1.32 eV below the conduction-band bottom. That isn't among the levels above, since the state at a charge of −1 misses being stable by 0.13 eV where it comes nearest. In that state, with one unpaired electron and 55% of the atoms' spin on one Se, it has 2 Se at 2.49 to 2.71 Å and 1 Mg at 2.79 Å, where Zn had 4 Se at 2.45 Å (of which 2 Se are now 3.39 to 3.55 Å away), and lies 1.5 Å off the site, and one Se atom has moved 1.0 Å away from the defect's site. Stiff modes rule the phonons' mean energy, so the Huang–Rhys factor is a lower bound. In our tests in GaN, this method's emission peaks were 0.15 to 0.9 eV too low.", "With the Fermi level less than 0.31 eV below the conduction-band bottom its energy is below zero, so it would form until it had pushed the Fermi level back.", "Only the nearest neighbours are listed, so longer bonds may be left out. HSE06 often makes so wide a gap too narrow, by a few tenths of an eV or, in the widest, by over 2 eV, so levels may lie further from one edge or both than is given, and one just inside the true gap may be missed. The edges' error also passes into the formation energies of charged states, and of those with a shallow or localised carrier."], "on_the_method": {"known_error": "This sort of defect wasn't checked systematically, but donors' levels deeper than 0.1 eV were 0.4 eV from measured ones on average, and anion vacancies' 0.6 eV; formation energies were 0.5 eV off for Schottky and Frenkel pairs, nearly all in halides, and a like calculation of neutral oxygen vacancies was 0.8 eV off."}}, "run_times": {"this_property": ["Our DFT code, r²SCAN single point, 2 runs (16 atoms): 19 s (36 k-points) and 34 s (96 k-points) on 4 vCPUs (AMD EPYC).", "Our DFT code, r²SCAN single point with band energies (16 atoms, 36 k-points, bands at 72 k-points): 19 s on 16 vCPUs (AMD EPYC).", "Our DFT code, r²SCAN single point with band energies (16 atoms, 36 k-points, bands at 5 k-points): 22 s on 4 vCPUs (AMD EPYC).", "Our DFT code, HSE06 single point (16 atoms, 36 k-points): 2.2 min on 16 vCPUs (AMD EPYC).", "Our DFT code, r²SCAN single point with band energies (16 atoms, 54 k-points, bands at 4 k-points): 27 s on 4 vCPUs (AMD EPYC).", "Our DFT code, r²SCAN DFPT Γ-point phonons, permittivity and Born charges with their ground state (16 atoms, 48 k-points, further k-points of its own for the field's response): 2.1 min on 16 vCPUs (AMD EPYC).", "pydefect, finite-size charge corrections, 29 runs: 2 to 5 s each on 4 vCPUs, summing to 90 s.", "Its runs, timed or not, include those on the perfect crystal, and any on an element, but not those behind its hull of competing phases."]}}